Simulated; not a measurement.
{"formula": "MnFe14Co", "space_group": "Cmmm", "property": "plasma frequency and Fermi velocity", "method": {"name": "r²SCAN", "program": "The DFT code and BoltzTraP2 26.3.1", "known_error": "In our tests on 28 metals, its plasma frequencies missed the measured ones by 13% in the median and were mostly too high, most of all in the magnets Fe and FeSn, at 1.7 and 2.6 times the measured."}, "notes": ["BoltzTraP2 interpolated the bands from 9439 irreducible k-points. The sums over the Fermi surface are at 300 K, without spin–orbit coupling. The plasma frequency is Drude's, unscreened. All electrons are taken to have one mean free path λ, which isn't calculated. Correlations that make electrons heavier are left out.", "These are the figures of the magnetic order that is given, and can change much with that order.", "The remaining notes are on the crystal's structure and ground state.", "r²SCAN puts the magnetic metals Cr, Fe and Co too low in energy beside many of their compounds, so one that has been made can seem unstable, most of all where that element is among its competing phases.", "r²SCAN can give a metal moments that are too large, or that the real one lacks, and can choose the wrong order."], "values": {"plasma_frequency_eV": 5.53, "rms_fermi_velocity_1e5_m_per_s": 4.89, "resistivity_times_mean_free_path_1e-16_ohm_m2": 10.5, "lowest_plasma_frequency_eV": 5.48, "highest_plasma_frequency_eV": 5.59, "resistivity_times_mean_free_path_along_best_axis_1e-16_ohm_m2": 9.36, "resistivity_times_mean_free_path_along_worst_axis_1e-16_ohm_m2": 11.3, "spin_polarisation_of_current_percent": 65}, "structure": {"cell": {"a": 5.767, "b": 8.129, "c": 8.106}, "sites": [["Mn", "2a", 0, 0, 0], ["Fe", "2c", 0.5, 0, 0.5], ["Fe", "2d", 0, 0, 0.5], ["Fe", "4e", 0.25, 0.25, 0], ["Fe", "4f", 0.25, 0.25, 0.5], ["Fe", "8n", 0, 0.2443, 0.2492], ["Fe", "8o", 0.2581, 0, 0.2517], ["Co", "2b", 0.5, 0, 0]], "relaxed_in": "r²SCAN", "starting_structure": "a calculated one from the Alexandria database"}, "ground_state": {"method": "r²SCAN", "program": "dft", "energy_above_hull_meV_per_atom": 41, "magnetic_order": "ferromagnetic"}, "notes_on_the_results": {"notes": ["The plasma frequency is 5.59 eV along a, 5.51 along b and 5.48 along c, with a root mean square of 5.53.", "The resistivity times λ is 9.36 × 10⁻¹⁶ Ω m² along a, 11.1 along b and 11.3 along c, with a harmonic mean of 10.5.", "The mean plasma frequency is 5.02 eV for the majority spin and 2.31 eV for the minority spin, which add in squares. In these sums the two spins have 0.13 and 0.45 states per eV and atom, with root-mean-square velocities of 9.41 and 2.32 × 10⁵ m/s. With one relaxation time, the current's spin polarisation is 65%, in favour of the majority spin."]}, "run_times": {"this_property": ["r²SCAN single point with band energies, 76 runs (16 atoms, 1,024 k-points, spin-polarised): from 70 s to 1.8 min (both of those: bands at 236 k-points) on 16 vCPUs (AMD EPYC), summing to 1.9 h.", "BoltzTraP2, band interpolation and Boltzmann transport, 4 runs (16 atoms, 27 bands): from 40 s (78 irreducible k-points) to 49 s (1,281 irreducible k-points) on 4 vCPUs (Intel Xeon), summing to 3.0 min.", "BoltzTraP2, band interpolation and Boltzmann transport, 2 runs (16 atoms, 27 bands): 77 s (3,543 irreducible k-points) and 6.9 min (9,439 irreducible k-points) on 32 vCPUs (AMD EPYC).", "Together these used 34 vCPU-hours."]}}